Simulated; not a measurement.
{"formula": "La2CuAu3", "space_group": "Fmmm", "property": "Mössbauer parameters", "of": {"nucleus": "197Au"}, "method": {"name": "r²SCAN", "program": "dft", "known_error": "Those of linear gold(I) were 11 to 38% too small, and those of square-planar gold(III) up to 1.9 mm/s off, most of all where the measured one is near zero."}, "notes": ["Spin–orbit coupling is left out, which can move the gradients at and beside Au. In our tests it moved some heavy elements' by next to nothing, and Bi's in Bi₂Se₃ by over half.", "The line was fitted to shifts from −1.47 to +2.45 mm/s, so one outside that range may be further off."], "values": {"sites": {"Au1": {"isomer_shift_mm_per_s": null, "quadrupole_splitting_mm_per_s": 3.54, "Vzz_1e21_V_per_m2": 33.4, "asymmetry": 0.08, "Vzz_axis": "along a"}, "Au2": {"isomer_shift_mm_per_s": null, "quadrupole_splitting_mm_per_s": 3.48, "Vzz_1e21_V_per_m2": 32.8, "asymmetry": 0.07, "Vzz_axis": "along a"}}}, "structure": {"cell": {"a": 7.581, "b": 9.258, "c": 16.062}, "sites": [["La", "8f", 0.25, 0.25, 0.25], ["La", "8g", 0.2475, 0, 0], ["Cu", "8i", 0, 0, 0.333], ["Au", "8i", 0, 0, 0.1731], ["Au", "16m", 0, 0.2385, 0.4134]], "relaxed_in": "r²SCAN", "starting_structure": "a calculated one from the Alexandria database"}, "ground_state": {"method": "r²SCAN", "program": "dft", "energy_above_hull_meV_per_atom": 0, "magnetic_order": "none"}, "notes_on_the_results": {"notes": ["The parameters are for atoms at rest. Velocities are for the γ ray of 77.3 keV. The splitting has the sign of eQVzz, for the ground level's tabulated quadrupole moment Q of +547 mb (Stone, IAEA, INDC(NDS)-0833, 2021). A site's number counts its element's sites in the structure's order.", "At Au1 the isomer shift comes out as +5.71 mm/s.", "At Au2 the isomer shift comes out as +5.67 mm/s.", "By Löwdin's projections in the DFT code, Au1's d orbitals hold 9.65 electrons, and dxy + dx²−y² − (dxz + dyz)/2 − dz² is −0.02, with z along the axis of Vzz; Au2's d orbitals hold 9.65 electrons, and dxy + dx²−y² − (dxz + dyz)/2 − dz² is −0.02, with z along the axis of Vzz. These counts move charge from anions to cations, so they compare only between sites with like neighbours, and to about 0.03 electron. A positive imbalance makes Vzz more positive, but uneven p orbitals, which aren't counted, often outweigh it.", "The isomer shift is against a source in Pt, from the density at the nucleus by a straight line that is fitted to the measured shifts of 12 sites. It misses those by nearly a fifth of their range, so the shift isn't given as a value."]}, "run_times": {"this_property": ["r²SCAN single point with electric field gradients (12 atoms, 720 k-points): 6.8 min on 4 vCPUs (Intel Xeon).", "r²SCAN single point with electric field gradients on a coarser k-mesh as a check (12 atoms, 297 k-points): 66 s on 4 vCPUs (Intel Xeon).", "r²SCAN single point (12 atoms, 297 k-points): 93 s on 4 vCPUs (Intel Xeon).", "Together these used 38 vCPU-minutes."]}}